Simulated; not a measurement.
{"formula": "Ca3CuON2", "space_group": "P4/mmm", "property": "band gap", "method": {"name": "HSE06, without phonons or spin–orbit coupling", "program": "dft", "known_error": "In our tests HSE06 left no gap in two magnets that are measured to have one of about 1 eV or more."}, "notes": ["The calculation keeps the crystal's symmetry, so it could miss a gap that needs orbitals or charges to order, or atoms to pair.", "The remaining notes are on the crystal's structure and ground state.", "r²SCAN can give a metal moments that are too large, or that the real one lacks, and can choose the wrong order."], "values": {"band_gap_eV": 0.0, "sizes_of_the_largest_moments_within_atomic_spheres_μB": {"N": 0.27, "Cu": 0.24}}, "structure": {"cell": {"a": 3.492, "c": 8.535}, "sites": [["Ca", "1a", 0, 0, 0], ["Ca", "2h", 0.5, 0.5, 0.2735], ["Cu", "1b", 0, 0, 0.5], ["O", "1c", 0.5, 0.5, 0], ["N", "2g", 0, 0, 0.2898]], "relaxed_in": "r²SCAN", "starting_structure": "a calculated one, made by putting other elements into a structure from the Materials Project or the Crystallography Open Database and relaxing it with the learned potential PET-OMat"}, "ground_state": {"method": "r²SCAN", "program": "dft", "energy_above_hull_meV_per_atom": 28, "band_gap_eV": 0.0, "magnetic_order": "antiferromagnetic"}, "run_times": {"this_property": ["HSE06 single point with band energies (14 atoms, 64 k-points, bands at 2 k-points, spin-polarised): 24 s on 16 vCPUs (Intel Xeon).", "PBEsol+U single point (14 atoms, 18 k-points, spin-polarised): 9 s on 4 vCPUs (Intel Xeon).", "HSE06 single point (14 atoms, 64 k-points, spin-polarised): 33 s on 16 vCPUs (Intel Xeon).", "Together these used 16 vCPU-minutes."]}}